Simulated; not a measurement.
{"formula": "Co3InSn5", "space_group": "P6/mmm", "property": "Bader charges", "method": {"name": "r²SCAN, with Bader's analysis of the density", "program": "our DFT code", "known_error": "In our tests on over 100 crystals, our DFT code's and VASP's mean charges of an element differed by 0.01 e in the median, and by about 0.3 e at most, in perchlorates, where our DFT code's match a calculation with all the electrons."}, "notes": ["Sites are numbered by element in the order of the structure's list, and are given only where an element's atoms differ by 0.05 e or more.", "A range is over the atoms of one site, which the magnetic order or its distortion makes unlike.", "A Bader charge is not an oxidation state: in a salt it's usually smaller, and in an alloy it also counts how the atoms share the space.", "Our own script averages the atoms' charges, and gives any maximum of the density on a bond between two like atoms of a non-metal or metalloid to those atoms.", "Electrons between the atoms, as in an electride, count as an atom's unless the density has a maximum there.", "The values leave out spin–orbit coupling.", "The remaining notes are on the crystal's structure and ground state.", "r²SCAN puts the magnetic metals Cr, Fe and Co too low in energy beside many of their compounds, so one that has been made can seem unstable, most of all where that element is among its competing phases. r²SCAN puts grey tin, the reference for Sn, about 0.1 eV per atom too far below white tin, the metal (against the real difference in Mehl et al., arXiv:2010.07168). So a metal's formation energy can be about 0.1 eV too high for each Sn atom, as our fit to measured intermetallics also finds, with a wide scatter. That changes its energy above the hull only where elemental Sn is a competing phase.", "r²SCAN can give a metal moments that are too large, or that the real one lacks, and can choose the wrong order."], "caution": "The crystal's structure or ground state is in some doubt; see the notes after the results.", "structure": {"cell": {"a": 5.244, "c": 7.778}, "sites": [["Co", "3f", 0.5, 0, 0], ["In", "1b", 0, 0, 0.5], ["Sn", "1a", 0, 0, 0], ["Sn", "4h", "1/3", "2/3", 0.282]], "relaxed_in": "r²SCAN", "starting_structure": "a calculated one from the Open Quantum Materials Database"}, "values": {"mean_charges_e": {"Co": -0.25, "In": 0.24, "Sn": 0.1}, "charges_of_unlike_sites_e": {"Co": {"from": -0.3, "to": -0.22}, "Sn1": 0.27, "Sn2": 0.06}, "mean_basin_volumes_Å3": {"Co": 13.1, "In": 26.6, "Sn": 23.8}}, "ground_state": {"method": "r²SCAN", "program": "our DFT code", "energy_above_hull_meV_per_atom": 147, "magnetic_order": "ferrimagnetic"}, "notes_on_the_results": {"notes": ["The remaining notes are on the crystal's structure and ground state.", "In its magnetic order, a distortion strains the crystal by up to 2.0% and shifts atoms by up to 0.03 Å, which is averaged out in the structure that is given."]}, "run_times": {"this_property": ["Our DFT code, r²SCAN single point with Bader charges (9 atoms, 600 k-points, spin-polarised): 62 s on 16 vCPUs (Intel Xeon)."]}}